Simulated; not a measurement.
{"formula": "BaZr2F10", "space_group": "C2/c", "property": "Bader charges", "method": {"name": "r²SCAN, with Bader's analysis of the density", "program": "our DFT code", "known_error": "In our tests on over 100 crystals, our DFT code's and VASP's mean charges of an element differed by 0.01 e in the median, and by about 0.3 e at most, in perchlorates, where our DFT code's match a calculation with all the electrons."}, "notes": ["A Bader charge is not an oxidation state: in a salt it's usually smaller, and in an alloy it also counts how the atoms share the space.", "Our own script averages the atoms' charges, and gives any maximum of the density on a bond between two like atoms of a non-metal or metalloid to those atoms.", "The remaining notes are on the crystal's structure and ground state.", "The gap of a halide in r²SCAN is typically 25 to 35% too narrow, by our tests."], "values": {"mean_charges_e": {"Ba": 1.79, "Zr": 2.88, "F": -0.76}, "mean_basin_volumes_Å3": {"Ba": 24.6, "Zr": 9.7, "F": 15.3}}, "structure": {"cell": {"a": 6.065, "b": 15.64, "c": 8.79, "beta": 106.6}, "sites": [["Ba", "4e", 0, 0.07, 0.25], ["Zr", "8f", 0.1875, 0.3447, 0.0973], ["F", "4e", 0, 0.2988, 0.25], ["F", "4e", 0, 0.7984, 0.25], ["F", "8f", 0.1123, 0.3601, 0.5632], ["F", "8f", 0.148, 0.2068, 0.0697], ["F", "8f", 0.1944, 0.0551, 1.0002], ["F", "8f", 0.2417, 0.4328, 0.2662]], "relaxed_in": "r²SCAN", "starting_structure": "a measured one from the Crystallography Open Database"}, "ground_state": {"method": "r²SCAN", "program": "our DFT code", "energy_above_hull_meV_per_atom": 14, "magnetic_order": "none"}, "run_times": {"this_property": ["Our DFT code, r²SCAN single point with Bader charges (26 atoms, 96 k-points): 7 s on 16 vCPUs (AMD EPYC)."]}}